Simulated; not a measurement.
{"formula": "MgZn3O4", "space_group": "Pmn2_1", "property": "point defect", "of": {"defect": "interstitial O"}, "method": {"name": "r²SCAN supercell at one k-point, searched from several starting structures in PBEsol, corrected for its size, and set against HSE06's band edges", "program": "VASP 6.6.1, with our DFT code for the band edges and the permittivity, and pydefect 0.10.1 for the correction", "known_error": "This sort of defect wasn't checked systematically, but donors' levels deeper than 0.1 eV were 0.4 eV from measured ones on average, and anion vacancies' 0.6 eV; formation energies were 0.5 eV off for Schottky and Frenkel pairs, nearly all in halides, and a like calculation of neutral oxygen vacancies was 0.8 eV off."}, "notes": ["Charges from +2 to −2 were calculated, in a supercell of 64 atoms whose images lie 10.0 Å apart. There, at one mean-value k-point, away from Γ, VASP relaxed 18 defect structures with PBEsol, and then, with r²SCAN, the best at each charge that the defect held. A relaxation stops, often at its first step in the second functional, once it is predicted to gain under 4 meV more in the first or 8 meV in the second, and that gain is counted. One that runs out of steps may have up to 50 meV left. The size correction (after Kumagai and Oba) uses a static permittivity of 7.6 to 8.5 by axis.", "O₂ is taken as no richer than at 1000 K and 1 bar, and all else is at 0 K.", "The remaining notes are on the crystal's structure and ground state.", "The gap of an oxide of Zn, Cd, In or tetravalent Sn in r²SCAN is often half the real one."], "caution": "Some of these results are doubtful; see the notes after them.", "structure": {"cell": {"a": 6.486, "b": 5.617, "c": 5.187}, "sites": [["Mg", "2a", 0, 0.1659, 0], ["Zn", "2a", 0, 0.8307, 0.4997], ["Zn", "4b", 0.2499, 0.3342, 0.5], ["O", "2a", 0, 0.1657, 0.6195], ["O", "2a", 0, 0.8339, 0.1175], ["O", "4b", 0.2487, 0.3326, 0.1178]], "relaxed_in": "r²SCAN", "starting_structure": "a calculated one from the Alexandria database"}, "values": {"host_band_gap_eV": 3.2, "stable_charges": [1, 0, -2], "transition_levels": [{"charges": "+1/0", "above_valence_band_eV": 0.85, "below_conduction_band_eV": 2.35}, {"charges": "0/-2", "above_valence_band_eV": 2.91, "below_conduction_band_eV": 0.29}], "formation_energy_with_fermi_level_at_valence_band_top_eV": {"+1": 1.99, "0": 2.83, "-1": 5.87, "-2": 8.66}, "formation_energy_with_fermi_level_in_mid_gap_eV": 2.83, "growth_for_these_energies": {"favours_the_defect": "most", "chemical_potentials_from_elements_at_0_K_eV": {"O": -1.1}, "in_equilibrium_with": ["the phases into which the crystal would decompose, in its place", "O₂ gas at 1000 K and 1 bar"]}, "opposite_growth": {"chemical_potentials_from_elements_at_0_K_eV": {"O": -3.27}, "in_equilibrium_with": ["the phases into which the crystal would decompose, in its place", "elemental Zn", "solid MgO from the Materials Project"], "adds_to_formation_energy_eV": 2.17}, "unpaired_electrons": {"+1": 1, "0": 0, "-2": 0}, "capture_of_a_carrier": {"charge_before": 1, "captures": "electron", "zero_phonon_line_eV": 2.35, "relaxation_energy_eV": 0.72, "mean_phonon_energy_meV": 98, "huang_rhys_factor": 7.4, "classical_barrier_to_nonradiative_capture_eV": 0.92, "emission_peak_if_radiative_eV": 1.63, "emission_width_at_300_K_eV": 0.64}}, "ground_state": {"method": "r²SCAN", "program": "our DFT code", "energy_above_hull_meV_per_atom": 24, "magnetic_order": "none"}, "notes_on_the_results": {"notes": ["Aligned by the mean electrostatic potential, HSE06's valence-band top lies 0.92 eV below r²SCAN's, and its conduction-band bottom 0.34 eV above r²SCAN's, whose gap is 1.95 eV with the supercell's settings. Unless it is said below, a deep level stays put while those edges move, so its depth changes by that edge's shift.", "The level (0/−2) takes more than one electron at once (negative U), and there the charge −1 lies 0.12 eV higher.", "At a charge of −2, it has 1 Mg at 1.97 Å and 5 Zn at 2.01 to 2.26 Å. At a charge of 0, it has 1 O at 1.49 Å, and one O atom has moved 0.8 Å away from it. At a charge of +1, with one unpaired electron and 60% of the atoms' spin on two O, it has 1 O at 1.38 Å.", "These energies put the crystal 24 meV per atom above its competing phases of other formulas, which is within the functional's error, so it is taken as level with them, which narrows the chemical potentials' range or fixes them. From its element at 0 K, whatever else that would form, it costs 1.10 eV less.", "At a charge of +1 the defect can capture an electron from the conduction-band bottom, which frees 2.35 eV. The atoms then move, by 1.5 amu^½ Å in mass-weighted distance, and give 0.72 eV to phonons, so the emission peaks at 1.63 eV. Of that relaxation, 0.29 eV is the correction for the cell's size, mostly for the ions' polarisation beyond it. The motion and its forces are only those within the cell. By the forces that set off that motion, the phonons' mean energy is 98 meV, and so the Huang–Rhys factor is 7.4. That makes the band 0.63 eV wide at half its height in the cold, and 0.64 eV at 300 K. The two states' parabolas cross 0.92 eV up, which is the classical barrier to capture without light. Any error in HSE06's gap passes into these energies. Stiff modes rule the phonons' mean energy, so the Huang–Rhys factor is a lower bound. In our tests in GaN, this method's emission peaks were 0.15 to 0.9 eV too low.", "That near the conduction-band bottom, and at so high a charge, (0/−2) may not lie in the gap at all, given the error of the correction for the cell's size.", "These numbers aren't settled, and are only for information. With the Fermi level at the valence-band top, the formation energy came out at 5.38 eV at a charge of +2.", "The level (+1/0) lies inside r²SCAN's own valence band, and would leave the gap if it moved with that edge to HSE06's. The level (0/−2) lies inside r²SCAN's own conduction band, and would leave the gap if it moved with that edge to HSE06's. Each charge's spin was chosen in PBEsol, at a k-point that splits degenerate levels, so a higher one may be the true one. Only its likeliest places were calculated, so a lower one may have been missed. Only the nearest neighbours are listed, so longer bonds may be left out. HSE06 often makes so wide a gap too narrow, by a few tenths of an eV or, in the widest, by over 2 eV, so levels may lie further from one edge or both than is given, and one just inside the true gap may be missed. The edges' error also passes into the formation energies of charged states, and of those with a shallow or localised carrier."]}, "run_times": {"this_property": ["Our DFT code, r²SCAN single point (16 atoms, 48 k-points): 11 s on 4 vCPUs (AMD EPYC).", "Our DFT code, HSE06 single point with band energies (16 atoms, 54 k-points, bands at 1 k-point): 48 s on 16 vCPUs (AMD EPYC).", "Our DFT code, r²SCAN single point with band energies (16 atoms, 108 k-points, bands at 4 k-points): 14 s on 4 vCPUs (AMD EPYC).", "Our DFT code, r²SCAN DFPT Γ-point phonons, permittivity and Born charges with their ground state (16 atoms, 96 k-points, further k-points of its own for the field's response): 77 s on 16 vCPUs (AMD EPYC).", "pydefect, finite-size charge corrections, 17 runs: 2 to 3 s each on 4 vCPUs (AMD EPYC), summing to 38 s.", "Its runs, timed or not, include those on the perfect crystal, and any on an element, but not those behind its hull of competing phases."]}}